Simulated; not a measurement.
{"formula": "Rh2FeSb", "space_group": "I4/mmm", "property": "barrier to an atom's migration", "of": {"atom": "Rh", "mechanism": "interstitial", "path": "the easiest"}, "method": {"name": "a search for hops in the learned potential PET-OMat, which gave no path to be calculated in r²SCAN", "program": "UPET 0.3.1 and ASE 3.30", "known_error": "For self-interstitials in our tests, plain r²SCAN was within 0.06 eV of the measured barrier in four pure metals, and 0.8 eV above it in platinum."}, "notes": ["The search ran in the learned potential PET-OMat, in a supercell of 64 atoms that repeats every 10.9 Å, with the crystal's lattice held. The interstitial and its saddles were then relaxed again in a cell of 256 atoms (16.1 Å), whose energies are given.", "Within one search, any second potential only recalculates the energies, with no atom moved, and its figures aren't given here.", "The values leave out spin–orbit coupling.", "The remaining notes are on the crystal's structure and ground state.", "r²SCAN puts the magnetic metals Cr, Fe and Co too low in energy beside many of their compounds, so one that has been made can seem unstable, most of all where that element is among its competing phases.", "r²SCAN can give a metal moments that are too large, or that the real one lacks, and can choose the wrong order."], "values": {"barrier_eV": null}, "structure": {"cell": {"a": 4.029, "c": 7.327}, "sites": [["Rh", "4d", 0, 0.5, 0.25], ["Fe", "2a", 0, 0, 0], ["Sb", "2b", 0, 0, 0.5]], "relaxed_in": "r²SCAN", "starting_structure": "a calculated one from the Materials Cloud three-dimensional crystals database, as copied in the data set Massive Atomic Diversity"}, "ground_state": {"method": "r²SCAN", "program": "dft", "energy_above_hull_meV_per_atom": 115, "magnetic_order": "ferromagnetic"}, "notes_on_the_results": {"notes": ["No barrier is given, since in the learned potential PET-OMat the extra Rh takes a site of Fe and pushes that atom out, which would then move on in its place.", "The interstitial is at (0.00, 0.02, 0.00), with 4 Sb at 2.70 to 2.87 Å, 8 Rh at 2.83 to 2.90 Å and 1 Fe at 2.91 Å (2 atoms of Fe have moved up to 3.1 Å).", "Energies are counted from the interstitial's lowest form. The lowest hops are one in which 2 atoms move together, by 2.73 and 2.73 Å, with its saddle at 1.15 eV (2.31 in the smaller cell); one of 4.64 Å along ⟨111⟩, at 2.61 eV in the smaller cell. A saddle that is given only for the smaller cell couldn't be followed into the larger. Of 6 candidate hops, 2 were followed to a saddle.", "As the potential relaxes them, without DFT, the hops that it followed to a saddle cross the crystal in the ab plane at 1.15 eV, which fails a check and may be far off. That figure doesn't count as a value. As the potential relaxes it, a form of the interstitial has equivalent places 0.4 Å apart, which the search counts as one. No saddle was sought for the step between them, so if the path needs that step, the barrier may be higher. Halfway along, and roughly relaxed by the potential in the smaller cell, one hop whose saddle wasn't reached lies at 0.83 eV. The search broke down there, so that is no result. Every barrier, place, length and energy here, but the perfect crystal's, comes from structures that the learned potential relaxed and DFT didn't."]}, "run_times": {"this_property": ["The learned potential PET-OMat, relaxations and nudged elastic bands for an interstitial's hops, then single points of the smaller cell in MACE-MPA-0 (65 atoms, at least 2 paths, minima and saddles relaxed again with 257 atoms): 77 min on 16 vCPUs (AMD EPYC)."]}}